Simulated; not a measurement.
{"formula": "Rb3KBi2O5", "space_group": "Cm", "property": "relaxed structure and formation energy", "method": {"name": "r²SCAN", "program": "dft", "known_error": "On oxides and halides in our tests, it missed measured formation enthalpies by 0.07 eV per atom and volumes by 1% on average. Its competing phases and elements may have used any of our builds. Put on one zero, their energies agreed within 0.13 meV per atom in nine of ten, but about one magnetic run in fifty ended in another state."}, "notes": ["A learned potential took the relaxation's first steps, and DFT finished it. No distortion of lower symmetry was looked for, except any that an order of spins or orbitals brings, so the crystal may be unstable against one.", "The values with spin–orbit coupling rest on a further run, with no atom moved. All the others leave it out. In our tests on four compounds of Pb, formation energies lay 0.12 eV per atom below measured enthalpies on average without the coupling, and 0.03 below with it.", "The hull is built from a list of measured and predicted phases of these elements, in the same method. Most of those were relaxed by a learned potential and then loosely by DFT, which in a few left the potential's cell as it was.", "Without spin–orbit coupling, which lowers free atoms of Tl, Pb, Bi and Po, the cohesive energy is too high.", "A label such as Rb1 counts that element's sites, in the structure's order.", "The formation energy is relative to bcc Rb, bcc K, rhombohedral Bi and O₂ molecules.", "Our list of phases has no other structure of this formula, so none was compared.", "With spin–orbit coupling a gap in r²SCAN is usually too narrow, so it needn't be nearer the real one than the gap without."], "structure": {"cell": {"a": 9.91, "b": 6.732, "c": 7.926, "beta": 99.33}, "sites": [["Rb", "2a", 0, 0, 0], ["Rb", "2a", 0.0212, 0, 0.5229], ["Rb", "2a", 0.3348, 0, 0.3652], ["K", "2a", 0.6654, 0, 0.6385], ["Bi", "2a", 0.3627, 0, 0.8491], ["Bi", "2a", 0.6732, 0, 0.1926], ["O", "2a", 0.5772, 0, 0.934], ["O", "4b", 0.0713, 0.272, 0.2808], ["O", "4b", 0.3663, 0.228, 0.6836]], "relaxed_in": "r²SCAN", "before_relaxation": {"source": "a calculated one from the Open Quantum Materials Database", "space_group": "Cm", "cell": {"a": 9.849, "b": 6.69, "c": 7.8, "beta": 98.42}, "sites": [["Rb", "2a", 0, 0, 0], ["Rb", "2a", 0.0187, 0, 0.5299], ["Rb", "2a", 0.3326, 0, 0.3677], ["K", "2a", 0.6576, 0, 0.6327], ["Bi", "2a", 0.3557, 0, 0.857], ["Bi", "2a", 0.6755, 0, 0.19], ["O", "2a", 0.5737, 0, 0.9307], ["O", "4b", 0.0745, 0.268, 0.2853], ["O", "4b", 0.3556, 0.2311, 0.6869]]}}, "values": {"formation_energy_eV_per_atom": -1.447, "energy_above_hull_meV_per_atom": 34, "cohesive_energy_eV_per_atom": 3.43, "band_gap_eV": 3.35, "gap_is_direct": false, "least_direct_gap_eV": 3.43, "density_g_per_cm3": 5.05, "volume_Å3_per_atom": 23.72, "magnetic_order": "none", "formation_energy_with_spin_orbit_eV_per_atom": -1.391, "band_gap_with_spin_orbit_eV": 3.23, "least_direct_gap_with_spin_orbit_eV": 3.33, "dimensions_of_bonding": 3, "is_polar": true, "nearest_neighbours_Å": {"Bi–O": 2.02, "K–O": 2.63, "Rb–O": 2.75}, "neighbours": {"Rb1": "6 O (2 at 2.88, 2 at 3.21 and 2 at 3.51 Å) [1 more O at 4.14 Å]", "Rb2": "4 O (2 at 2.75 and 2 at 2.82 Å) [RbO₄, all to one side, with angles of 81, 83, 93 and 157°]", "Rb3": "6 O (2 at 2.93, 2 at 2.97 and 2 at 3.17 Å)", "K": "7 O (3 at 2.63 to 2.69 and 4 at 3.23 to 3.41 Å)", "Bi1 and Bi2": "3 O at 2.02 to 2.12 Å [BiO₃ trigonal pyramid]", "O1": "2 Bi at 2.11 and 2.12 Å (125° apart), 1 K at 2.63 Å and 2 Rb at 3.51 Å", "O2": "1 Bi at 2.02 Å, 4 Rb at 2.75 to 3.17 Å and 1 K at 3.23 Å", "O3": "1 Bi at 2.02 Å, 2 K at 2.69 and 3.41 Å and 3 Rb (1 at 2.82, 1 at 2.93 and 1 at 3.21 Å)"}, "shortest_distances_of_other_pairs_Å": {"Rb–Rb": 3.53, "K–Bi": 3.55, "Rb–K": 3.62, "Rb–Bi": 3.75, "Bi–Bi": 3.76}, "lowest_mixture_of_other_formulas": [{"formula": "Rb3BiO3", "space_group": "P2_13", "share_of_atoms": 0.636, "formation_energy_eV_per_atom": -1.473, "structure_is_from": "the Materials Project"}, {"formula": "KBiO2", "space_group": "C2/c", "share_of_atoms": 0.364, "formation_energy_eV_per_atom": -1.496, "structure_is_from": "the Materials Project"}], "energy_above_that_mixture_meV_per_atom": 34}, "notes_on_the_results": {"notes": ["Through its 3 O, each Bi shares a corner with 1 Bi (Bi–O–Bi 125°). That count leaves out Rb and K.", "No moments survive from a start with parallel spins.", "The band gap is indirect, from the zone-boundary point k = (1, 0, 0) to the zone-boundary point k = (0.5, 0.5, −0.5). The least direct gap lies at the zone-boundary point k = (0.5, 0.5, −0.5). Here k is in the reciprocal axes of the conventional cell.", "Without spin–orbit coupling, a wide gap in r²SCAN of an oxide of Bi is typically within about 10% of the measured edge of absorption."]}, "run_times": {"relaxation_and_ground_state": ["The learned potential PET-MAD, first guess at the structure, which DFT may not use (11 atoms): 14 s on 4 vCPUs (AMD EPYC).", "r²SCAN single point, 3 runs (11 atoms): from 7 s (24 k-points) to 22 s (192 k-points) on 4 vCPUs (Intel Xeon), summing to 41 s.", "r²SCAN relaxation (11 atoms, 36 k-points, 6 steps): 15 s on 4 vCPUs (Intel Xeon).", "r²SCAN single point with band energies (11 atoms, 36 k-points, bands at 74 k-points): 8 s on 16 vCPUs (AMD EPYC).", "r²SCAN single point with band energies (11 atoms, 36 k-points, bands at 28 k-points): 12 s on 4 vCPUs (Intel Xeon).", "r²SCAN+SOC single point with band energies, 2 runs (11 atoms, 24 k-points): 8 s (bands at 12 k-points) and 14 s (with a search for the band edges over many further k-points) on 16 vCPUs.", "Together these used 13 vCPU-minutes."]}}